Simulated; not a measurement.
{"formula": "KAuSe", "space_group": "Cmcm", "property": "Seebeck coefficient against doping and temperature", "of": {"carriers": "holes"}, "method": {"name": "Boltzmann equation at a constant relaxation time, on HSE06's bands with spin–orbit coupling, as our own script fitted them to its levels and r²SCAN's", "program": "The DFT code and BoltzTraP2 26.3.1", "known_error": "In our only tests with gaps over 1 eV in r²SCAN, on three oxides and TiCoSb, whose gaps reach 2.2 eV, it fell short of all 14 measured coefficients, typically by a third."}, "notes": ["BoltzTraP2 interpolated the bands from 219 k-points that symmetry leaves distinct, and misses further points near the edges by about 1 meV.", "Each mass is that of one parabolic band with as many holes and the same conductivity or Seebeck coefficient.", "The values without an axis are for grains of all orientations side by side.", "While one sign of carrier conducts, the coefficient depends on how the relaxation time changes with energy, and not on its length. The second set of values has scattering in proportion to the density of states, which in doped crystals missed measurements by more, nearly always falling short, and sometimes had the wrong sign.", "Doping only moves the Fermi level in the static crystal's bands, which is crude at 10²¹ per cm³. Phonon drag and polarons are left out, and whether the crystal can be so doped or so heated isn't calculated.", "The remaining notes are on the crystal's structure and ground state.", "The gap in r²SCAN+rVV10 is typically 20 to 30% too narrow, by our tests.", "With spin–orbit coupling a gap in r²SCAN+rVV10 is usually too narrow, so it needn't be nearer the real one than the gap without."], "caution": "Some of these results are doubtful; see the notes after them.", "values": {"net_doping_per_cm3": [1e+18, 1e+19, 1e+20, 1e+21], "seebeck_coefficient_microvolt_per_K": {"300 K": [491, 296, 130, 69], "600 K": [622, 426, 243, 117], "900 K": [707, 509, 317, 155]}, "seebeck_coefficient_with_scattering_by_density_of_states_microvolt_per_K": {"300 K": [424, 231, 66, -11], "600 K": [525, 328, 141, 15], "900 K": [599, 401, 209, 62]}, "seebeck_coefficient_by_axis_microvolt_per_K": {"a": {"300 K": [482, 287, 116, 21], "600 K": [583, 386, 198, 52], "900 K": [646, 448, 254, 83]}, "b": {"300 K": [493, 299, 141, 100], "600 K": [654, 458, 278, 130], "900 K": [723, 525, 331, 146]}, "c": {"300 K": [495, 301, 136, 73], "600 K": [633, 436, 254, 129], "900 K": [723, 525, 333, 172]}}, "conductivity_over_relaxation_time_1e18_per_ohm_m_s": {"300 K": [0.032, 0.32, 2.8, 16], "600 K": [0.023, 0.23, 2.1, 15], "900 K": [0.017, 0.17, 1.6, 13]}, "conductivity_over_relaxation_time_by_axis_1e18_per_ohm_m_s": {"a": {"300 K": [0.03, 0.3, 2.5, 8.5], "600 K": [0.018, 0.18, 1.6, 6.9], "900 K": [0.011, 0.11, 0.98, 5.4]}, "b": {"300 K": [0.01, 0.1, 0.91, 8.8], "600 K": [0.0087, 0.087, 0.84, 7.6], "900 K": [0.0073, 0.073, 0.72, 6.3]}, "c": {"300 K": [0.056, 0.55, 5.0, 32], "600 K": [0.043, 0.42, 4.0, 29], "900 K": [0.034, 0.33, 3.2, 27]}}, "fermi_level_below_the_valence_band_top_eV": {"300 K": [-0.08, -0.02, 0.06, 0.21], "600 K": [-0.24, -0.12, 0.01, 0.18], "900 K": [-0.43, -0.25, -0.07, 0.15]}, "conductivity_mass_in_electron_masses": {"300 K": [0.88, 0.89, 1.0, 1.7], "600 K": [1.2, 1.2, 1.3, 1.9], "900 K": [1.6, 1.6, 1.7, 2.2]}, "seebeck_mass_in_electron_masses": {"300 K": [0.98, 0.99, 1.1, 2.4], "600 K": [1.4, 1.4, 1.5, 2.2], "900 K": [1.7, 1.7, 1.8, 2.1]}, "highest_power_factor_over_relaxation_time_1e10_W_per_m_K2_s": {"300 K": 7.9, "600 K": 20, "900 K": 31}, "doping_at_that_power_factor_per_cm3": {"300 K": 9e+20, "600 K": 9e+20, "900 K": 1e+21}, "seebeck_coefficient_at_that_power_factor_microvolt_per_K": {"300 K": 72, "600 K": 121, "900 K": 155}, "with_a_coefficient_of_at_least_100_microvolt_per_K": {"highest_power_factor_over_relaxation_time_1e10_W_per_m_K2_s": {"300 K": 5.0}, "doping_at_that_power_factor_per_cm3": {"300 K": 2e+20}, "seebeck_coefficient_at_that_power_factor_microvolt_per_K": {"300 K": 101}}, "gap_of_these_bands_eV": 2.62}, "structure": {"cell": {"a": 6.413, "b": 8.099, "c": 6.593}, "sites": [["K", "4c", 0, 0.3641, 0.25], ["Au", "4a", 0, 0, 0], ["Se", "4c", 0, 0.7785, 0.25]], "relaxed_in": "r²SCAN+rVV10", "starting_structure": "a measured one from the Crystallography Open Database"}, "ground_state": {"method": "r²SCAN+rVV10", "program": "dft", "energy_above_hull_meV_per_atom": 0, "magnetic_order": "none"}, "notes_on_the_results": {"notes": ["The bands are r²SCAN's, corrected by a fit to HSE06's own levels at 43 k-points. Near the edges the fit misses a point that is left out of it by about 3 meV, on average.", "The bands have a gap of 2.62 eV, against a gap of 2.11 eV in r²SCAN with spin–orbit coupling.", "Within 0.3 eV of their top, the valence bands have maxima at the zone-boundary point k = (0, 1, 0) (one valley). Here k is in the reciprocal axes of the conventional cell. Valleys with a barrier of under 15 meV between them count as one.", "The highest power factor is sought among the dopings of 10¹⁷ to 10²¹ per cm³ that give the coefficient the carriers' own sign, and leave the Fermi level within 0.5 eV of the gap. At 900 K it is still rising at one of those limits. At 300 K its coefficient is under 100 μV/K in size, so the carriers' own conduction of heat would leave a poor thermoelectric."]}, "run_times": {"this_property": ["r²SCAN single point, 2 runs (6 atoms): 7 s (60 k-points) and 9 s (216 k-points) on 4 vCPUs (AMD EPYC).", "r²SCAN single point with band energies, 3 runs (6 atoms, 60 k-points): from 7 s (bands at 16 k-points) to 11 s (bands at 76 k-points) on 4 vCPUs (AMD EPYC), summing to 26 s.", "r²SCAN+SOC single point with band energies, 3 runs (6 atoms, 60 k-points): from 14 s (bands at 50 k-points) to 23 s (bands at 154 k-points) on 16 vCPUs (AMD EPYC), summing to 53 s.", "r²SCAN+SOC single point with band energies, 2 runs (6 atoms, 60 k-points): 17 s (bands at 12 k-points) and 18 s (bands at 15 k-points) on 4 vCPUs (AMD EPYC).", "Gaussian-process model of a hybrid's correction to the bands, 3 runs: 1 to 2 s each on 4 vCPUs (AMD EPYC), summing to 4 s.", "HSE06+SOC single point with band energies, 2 runs (6 atoms, 36 k-points, light settings): 63 s (bands at 18 k-points) and 63 s (bands at 13 k-points) on 16 vCPUs (AMD EPYC).", "BoltzTraP2, band interpolation and Boltzmann transport (6 atoms, 5 bands, 219 irreducible k-points): 3 s on 4 vCPUs (AMD EPYC).", "BoltzTraP2, band interpolation and search for valleys (6 atoms, 5 bands, 219 irreducible k-points): 3 s on 4 vCPUs (AMD EPYC).", "Together these used 54 vCPU-minutes."]}}